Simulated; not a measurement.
{"material": "amorphous Hf₅₄Si₂₄Al₁₁Mg₁₁ oxide", "nominal_atomic_percent": {"Al": 3.88, "Hf": 19.05, "Mg": 3.88, "O": 64.73, "Si": 8.47}, "how_its_cells_were_made": "The learned potential PET-MAD-S 1.6 cooled 6 melts of about 100 atoms (starting temperature 3900 to 4500 K) at 86 to 99 K/ps, with its pressure corrected to DFT's, to 45% of their starting temperature, and then to 300 K in a few ps. VASP, in r²SCAN+rVV10 without spin, then relaxed each glass's atoms and volume at 0 K. Springs kept the hot anions from pairing. So fast a quench leaves more disorder than a real glass has, and the composition may really crystallise or unmix.", "cell": "Number 3 of 6. One cell's values scatter about the glass's.", "atoms_in_the_cell": {"Al": 4, "Hf": 19, "Mg": 4, "O": 64, "Si": 8}, "structure": {"method": "A learned potential's quench, last relaxed in r²SCAN+rVV10 by our DFT code.", "cubic_cell_side_angstrom": 10.613, "positions_angstrom": {"Al": [[3.05, 8.71, 5.58], [4.28, 7.5, 1.61], [0.91, 9.0, 10.21], [7.04, 3.79, 6.76]], "Hf": [[9.32, 7.15, 8.61], [3.59, 4.35, 8.44], [3.89, 7.48, 8.83], [6.06, 8.15, 4.32], [4.03, 4.05, 1.75], [9.22, 4.0, 0.1], [1.16, 5.6, 5.92], [2.03, 2.34, 0.13], [0.53, 0.47, 4.92], [0.56, 4.4, 2.84], [7.37, 3.86, 2.4], [7.05, 8.25, 0.7], [1.3, 8.03, 3.17], [3.37, 3.14, 5.25], [2.34, 1.02, 7.41], [3.43, 0.08, 3.11], [4.18, 10.32, 10.43], [6.69, 1.02, 1.69], [9.68, 0.03, 7.75]], "Mg": [[6.85, 5.42, 9.45], [9.05, 0.84, 10.47], [1.49, 6.01, 0.2], [8.19, 9.18, 5.75]], "O": [[3.7, 10.31, 6.55], [4.99, 9.41, 8.59], [0.24, 1.73, 7.3], [7.88, 5.33, 6.59], [7.54, 7.41, 9.63], [0.25, 1.43, 0.68], [7.51, 9.59, 3.64], [1.29, 0.74, 2.99], [1.96, 7.24, 4.87], [5.88, 7.52, 2.37], [6.85, 5.02, 3.87], [0.74, 9.39, 1.33], [3.67, 2.54, 7.22], [8.02, 7.38, 5.0], [1.66, 4.21, 4.52], [2.9, 4.87, 6.6], [5.48, 4.0, 5.91], [5.67, 2.85, 1.86], [5.7, 1.16, 10.07], [4.37, 9.13, 4.32], [3.0, 0.8, 1.15], [0.87, 10.12, 6.76], [3.7, 3.51, 10.41], [9.99, 5.47, 4.58], [5.86, 0.96, 7.41], [10.08, 2.16, 4.24], [0.15, 4.4, 7.19], [2.24, 3.31, 2.06], [10.18, 9.02, 3.91], [9.33, 4.06, 2.24], [1.69, 3.11, 8.82], [8.02, 2.66, 5.96], [3.3, 7.8, 7.05], [5.19, 6.6, 5.17], [9.36, 0.09, 2.22], [2.62, 8.83, 9.89], [7.29, 4.92, 0.72], [4.95, 8.22, 0.12], [2.05, 9.7, 4.45], [2.99, 8.5, 2.22], [5.08, 5.74, 8.68], [8.84, 8.89, 7.56], [3.67, 5.92, 1.24], [2.8, 0.84, 9.35], [8.05, 2.3, 0.76], [0.58, 4.27, 0.49], [8.7, 8.04, 1.85], [1.97, 1.7, 5.48], [9.75, 2.77, 9.26], [4.09, 1.69, 3.97], [6.66, 3.24, 8.44], [0.2, 7.42, 9.88], [9.02, 0.35, 5.57], [5.12, 10.4, 1.81], [0.99, 6.28, 2.24], [4.26, 4.52, 3.79], [6.24, 9.27, 6.17], [8.9, 5.3, 9.24], [2.55, 5.94, 9.16], [10.05, 6.78, 6.68], [7.51, 10.14, 0.54], [8.05, 0.9, 8.73], [10.41, 10.18, 9.51], [7.55, 1.88, 3.48]], "Si": [[5.47, 5.11, 4.72], [8.91, 9.24, 2.89], [6.57, 1.6, 8.73], [0.33, 0.29, 1.81], [5.24, 10.1, 7.13], [8.9, 6.16, 5.62], [0.21, 3.14, 8.11], [8.6, 1.81, 4.77]]}}, "density": {"method": "The volume that VASP's r²SCAN+rVV10 gave after the learned potential's quench.", "known_error": "It was 4% from the measured density (root mean square) in 45 oxide glasses and dense films.", "g_per_cm3": 6.73}, "thermal_conductivity": {"method": "Calculated by the harmonic theory of Allen and Feldman, in r²SCAN+rVV10 without spin, by our plane-wave PAW DFT code. That relaxed the cell's atoms again at its volume, to 0.003 eV/Å, and found its force constants by perturbation theory, at 500 eV and Γ. They were interpolated to 4×4×4 wavevectors, with the long-ranged forces of the Born charges. A mode's diffusivity sums its couplings to the others by the heat flux, and we gave that sum's delta function a Gaussian's standard deviation of 1.3 meV, which is four spacings of the lower half of the modes. The modes have Bose–Einstein statistics, and the structure is frozen at every temperature. Anharmonicity, the long free paths of sound waves, any electrons' heat and a film's interfaces are left out.", "known_error": "It usually reads low, and it failed its check on films. For about 55 bulk oxide glasses at room temperature, it gave a median 0.8 of the measured value, and 0.65 to 1.1 for eight in ten. About a quarter of those were measured as diffusivities, which we multiplied by our own heat capacities. For 19 oxide and nitride films the median was 0.8 too, but that range was 0.5 to 1.6, and it predicted the changes between one laboratory's films no better than assuming none. In–Zn and In–Ga–Zn oxides read 0.45 to 0.75, and no oxide of Hf or Zr could be checked. Other temperatures are nearly unchecked, and the cold values can be much lower still, as Si₃N₄'s was at 100 K.", "cautions": ["Some of these results are doubtful; see the notes after them."], "at_300_k_w_per_m_k": 0.765, "along_x_y_and_z_at_300_k_w_per_m_k": [0.726, 0.78, 0.789], "by_temperature_w_per_m_k": {"100 K": 0.355, "150 K": 0.506, "200 K": 0.621, "250 K": 0.704, "300 K": 0.765, "400 K": 0.842, "500 K": 0.886, "600 K": 0.914}, "notes_on_the_results": {"cautions": ["In this cell, some interpolated modes away from Γ are imaginary, and are left out."]}}, "dielectric_response": {"method": "Perturbation theory in r²SCAN+rVV10 by our DFT code, on a shifted 2×2×2 mesh, with the ions' part from the harmonic modes at Γ. One soft mode can dominate that part in a cell.", "known_error": "These weren't themselves checked against measurements. In 356 oxide cells both constants were a median 2% above those of a method in VASP, whose static constant erred by about 25% against measured oxides. That one was 1.6 to 1.8 times too high for five of nine films with much La or Zr, and only 0.4 to 0.6 of the four highest measured constants, those of Nb₂O₅, SrTa₂O₆, LaLuO₃ and a bismuth borate.", "electronic_dielectric_constant": 3.59, "static_dielectric_constant": 15.4, "mean_born_charges_e": {"Al": 2.99, "Hf": 4.8, "Mg": 2.18, "O": -2.18, "Si": 3.42}}, "run_times": ["r²SCAN+rVV10 relaxation, perturbation theory with a field and Allen–Feldman sums in our DFT code (99 atoms): 573 s on 16 vCPUs (AMD EPYC)."]}